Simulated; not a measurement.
{"formula": "ScNiAs", "space_group": "F-43m", "property": "elastic stiffness", "method": {"name": "r²SCAN, from the stresses under strains of about 1% with the atoms relaxed, at 0 K", "program": "dft", "known_error": "In our tests of r²SCAN on semiconductors and insulators without moments, the bulk modulus was typically 6% from the measured one (167 crystals), and the shear modulus 4%, mostly too high (57)."}, "notes": ["The constants are the independent ones, in Voigt's notation.", "The first three moduli are a polycrystal's, as Hill's means of Reuss's and Voigt's bounds, and they give the sound speeds and the Debye temperature. The hydrostatic bulk modulus is a single crystal's, in the limit of zero pressure. The minimum conductivity is Cahill's estimate of what vibrations alone would carry in the same solid fully disordered, at high temperature, and isn't the crystal's.", "An elastically stable crystal can still have unstable vibrations."], "caution": "The crystal's structure or ground state is in some doubt; see the notes after the results.", "structure": {"cell": {"a": 5.793}, "sites": [["Sc", "4a", 0, 0, 0], ["Ni", "4c", 0.25, 0.25, 0.25], ["As", "4b", 0.5, 0.5, 0.5]], "relaxed_in": "r²SCAN", "starting_structure": "a calculated one from the Open Quantum Materials Database"}, "values": {"bulk_modulus_GPa": 127, "shear_modulus_GPa": 75.5, "young_modulus_GPa": 189, "poisson_ratio": 0.25, "elastically_stable": true, "elastic_constants_GPa": {"C11": 222, "C12": 79.7, "C44": 78.7}, "density_g_per_cm3": 6.1, "hydrostatic_bulk_modulus_GPa": 127, "bulk_modulus_bounds_GPa": [127, 127], "shear_modulus_bounds_GPa": [75.4, 75.6], "universal_anisotropy_index": 0.01, "bulk_over_shear_modulus": 1.68, "young_moduli_along_x_y_z_GPa": [180, 180, 180], "linear_compressibilities_along_x_y_z_per_TPa": [2.62, 2.62, 2.62], "longitudinal_sound_speed_km_per_s": 6.11, "transverse_sound_speed_km_per_s": 3.52, "mean_sound_speed_km_per_s": 3.91, "debye_temperature_K": 460, "minimum_lattice_thermal_conductivity_W_per_m_K": 1.1}, "ground_state": {"method": "r²SCAN", "program": "dft", "energy_above_hull_meV_per_atom": 7, "magnetic_order": "none"}, "notes_on_the_results": {"notes": ["The remaining notes are on the crystal's structure and ground state.", "The crystal lies 7 meV per atom above another structure of this formula, one built by analogy with a form of ScNiP, in space group Pnma.", "At its size, the gap in r²SCAN is typically 20 to 40% too narrow, by our tests, and can be under half the real one."]}, "run_times": {"this_property": ["r²SCAN relaxation in a fixed cell for the elastic constants, 2 runs (3 atoms, 1,024 k-points, 4 steps): 25 s each on 4 vCPUs (Intel Xeon)."]}}